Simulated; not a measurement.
{"formula": "BaLaMg2", "space_group": "Pmm2", "property": "optical response and colour of a metal", "method": {"name": "r²SCAN", "program": "dft", "known_error": "In our tests on 21 metals, its reflectance near 633 nm missed the measured one by 4 percentage points in the median, but by 19 to 28 in copper, TiN and AuAl₂, and in an earlier test by 38 in VN."}, "notes": ["The spectrum is that of independent particles, without local fields or spin–orbit coupling. The free electrons' damping isn't calculated, but taken as 0.1 eV. The transitions between bands are smeared by 0.1 eV, and their lifetimes, which would smooth peaks and dips, are left out.", "A reflectance is a flat surface's at normal incidence, and the colour is that of its mirror reflection in daylight. They and ε are means over polarisations. The film is free-standing and has that mean ε, and the sunlight is AM1.5G. The sphere is far smaller than the wavelength, and a value for a range is a mean over photon energy.", "r²SCAN misplaces the f levels of La, so the transitions from or to them are unreliable.", "The lowest plasmon is taken as the first energy at which ε₁ rises through zero with an ε₂ under 2, or under 5 if that zero is sharp. The strongest peak of energy loss can lie far higher. Over 8 eV ε₁ often grazes zero, so the plasmon can be many eV wide, and another zero could have counted. Its energy hasn't been tested against measurement."], "caution": "The crystal's structure or ground state is in some doubt; see the notes after the results.", "values": {"unscreened_plasma_energy_of_free_electrons_eV": 2.75, "least_unscreened_plasma_energy_over_polarisations_eV": 2.59, "polarisation_of_plasmon_and_onset": "along b", "lowest_plasmon_eV": 9.48, "interband_onset_eV": null, "reflectance_percent": {"450 nm": 49, "550 nm": 56, "633 nm": 59, "650 nm": 59}, "permittivity_at_633_nm": {"ε1": -6.1, "ε2": 15}, "interband_ε2": {"0.5 eV": 68, "0.75 eV": 45, "1 eV": 29, "1.25 eV": 25, "1.5 eV": 19, "2 eV": 14, "3 eV": 7.9, "5 eV": 3.3}, "plasmonic_quality_−ε1/ε2_at_633_nm": 0.42, "colour_CIELAB": {"L*": 80, "a*": 1, "b*": 7, "C*": 7}, "sunlight_absorbed_by_an_opaque_piece_percent": 41, "daylight_through_a_10_nm_film_percent": 36, "width_of_hyperbolic_range_eV": 0.0, "absorption_of_a_small_sphere_in_water_um2_per_um3": {"400 to 700 nm": 26, "700 to 1350 nm": 6.5}, "mean_interband_ε2_from_800_to_2500_nm": 34}, "structure": {"cell": {"a": 3.909, "b": 5.896, "c": 6.113}, "sites": [["Ba", "1a", 0, 0, 0], ["La", "1b", 0, 0.5, 0.4099], ["Mg", "1c", 0.5, 0, 0.5076], ["Mg", "1d", 0.5, 0.5, 0.8869]], "relaxed_in": "r²SCAN", "starting_structure": "a calculated one from the Alexandria database"}, "ground_state": {"method": "r²SCAN", "program": "dft", "energy_above_hull_meV_per_atom": 81, "magnetic_order": "none"}, "notes_on_the_results": {"notes": ["The free electrons' plasma energy is 2.75 eV (2.7 along a, 2.9 along b and 2.6 along c). The plasmon is given for light polarised along b, where the crystal conducts best. With the transitions between bands, the lowest plasmon lies at 9.48 eV, where that polarisation's ε₁ rises through zero and ε₂, with the free electrons' part, is 0.25.", "For light polarised along b, the ε₂ of the transitions between bands is already over 1 at 0.3 eV, the lowest energy that is looked at, so no onset is given. A clear window, in which it stays under 1 just above the plasmon, is looked for only where the plasmon lies under 5 eV.", "At 633 nm, depending on the polarisation, it reflects 62% along a, 59% along b and 56% along c, a contrast of 6 points.", "The absorption of a small sphere of it in water has no strong, clear peak between 0.5 and 5 eV, but rises to 150 μm² per μm³ by 5 eV. The sphere's plasmon needs ε₁ near −3.5 and a small ε₂.", "From 0.31 eV to 0.55 eV, ε₁ is negative for one polarisation and positive for another. But to count as hyperbolic it has to be larger in size than ε₂ in both, and no such range is 0.05 eV wide. Within that stretch it comes nearest at 0.40 eV, where ε is 9.2 + 88i along a, −33 + 86i along b and −10 + 96i along c.", "The remaining notes are on the crystal's structure and ground state.", "Another structure of this formula, one from Alexandria in space group P4/mmm, lies 42 meV per atom below the crystal."]}, "run_times": {"this_property": ["r²SCAN single point with independent-particle optics (4 atoms, 400 k-points, 200-point k-mesh for the optics, 77 bands, k·p interpolation between the k-points): 65 s on 4 vCPUs (Intel Xeon)."]}}